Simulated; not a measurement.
{"formula": "CaCrO4·H2O", "space_group": "Pbca", "property": "orbital make-up of the electronic states", "method": {"name": "r²SCAN, with Löwdin's projections of the states", "program": "our DFT code", "known_error": "In our tests on 61 crystals, our DFT code and VASP agreed within 0.05 eV on a centre and 1 point on a share nine times in ten, but another choice of orbitals often changes a share by 10 to 60% of itself, and typically moves a centre by 0.1 eV, or by 0.3 for an early metal's d and 0.7 for a metal's p."}, "notes": ["Our DFT code projects the states on free atoms' orbitals, made orthogonal by Löwdin's method, and our own script averages over energy, so counts and shares are approximate.", "A shell's centre is the mean energy of the middle 80% of its filled states, over all its element's atoms, and its marks are the means around their 10% and 90% points. Its count includes its share of the bonds, so a formally empty shell has one too.", "What a shell has below the lowest energy that is counted, as in the 2s bands of N, O and F, is left out, so its count can be short.", "Energies are from the valence-band top, and states are counted down to −12 eV. A shell may have gaps between its marks, so its centre is a mean and needn't be a level. Weight in a distant band can pull a mark far out, and the centre too.", "The shares of the highest filled and the lowest empty state are means over any states that are degenerate with them. Those within 0.3 eV can differ, since a flatter band nearby can outweigh that state.", "The rest of the states lies in shells that aren't named, such as most elements' outer s, or in no orbital, as between the atoms. Most metals' empty p shells aren't projected on, so their neighbours' counts and shares take in part of that weight.", "The empty d shell of Ca is projected on for the shares, and not for the counts.", "The d shell of Ca is wide enough to take in part of the neighbours' states, so its weight in the filled states can be too high.", "The remaining notes are on the crystal's structure and ground state.", "In a chromate or an alkali metal's vanadate, the gap in r²SCAN can be too wide, as four were by 15 to 23% in our tests."], "structure": {"cell": {"a": 7.962, "b": 8.099, "c": 12.647}, "sites": [["Ca", "8c", 0.2356, 0.0946, 0.1691], ["Cr", "8c", 0.1281, 0.6182, 0.8757], ["O", "8c", 0.0041, 0.7249, 0.3998], ["O", "8c", 0.0262, 0.0296, 0.3133], ["O", "8c", 0.0896, 0.6548, 0.6096], ["O", "8c", 0.2076, 0.5522, 0.9855], ["O", "8c", 0.2193, 0.1731, 0.794], ["H", "8c", 0.0203, 0.1673, 0.8557], ["H", "8c", 0.0646, 0.6616, 0.5339]], "relaxed_in": "r²SCAN", "starting_structure": "a measured one from the Crystallography Open Database"}, "values": {"filled_shells": {"Cr 3d": {"electrons_per_atom": 3.9, "centre_eV": -3.46, "lower_mark_eV": -4.1, "upper_mark_eV": -2.8}, "O 2p": {"electrons_per_atom": 4.8, "centre_eV": -2.11, "lower_mark_eV": -4.7, "upper_mark_eV": -0.3}, "H 1s": {"electrons_per_atom": 0.3, "centre_eV": -6.44, "lower_mark_eV": -6.9, "upper_mark_eV": -3.8}}, "shares_within_0.3_eV_of_the_valence_band_top_percent": {"O 2p": 98, "Ca 3d": 1, "the rest": 1}, "shares_within_0.3_eV_of_the_conduction_band_bottom_percent": {"Cr 3d": 54, "O 2p": 38, "Ca 3d": 2, "H 1s": 1, "the rest": 5}, "shares_of_the_highest_filled_state_percent": {"O 2p": 99, "the rest": 1}, "shares_of_the_lowest_empty_state_percent": {"Cr 3d": 55, "O 2p": 35, "H 1s": 2, "Ca 3d": 2, "the rest": 5}}, "ground_state": {"method": "r²SCAN", "program": "our DFT code", "energy_above_hull_meV_per_atom": 8, "magnetic_order": "none"}, "run_times": {"this_property": ["Our DFT code, r²SCAN single point with density of states, 2 runs (72 atoms, 36 k-points, 245-point k-mesh for the density of states): 1.9 to 4.3 min each on 16 vCPUs.", "Of these, the runs added for the analysis of the shells (methods run: r²SCAN) used 30 vCPU-minutes.", "Of these, the runs added for the analysis of the band edges (methods run: r²SCAN) used 69 vCPU-minutes.", "A calculation may also rest on runs that weren't added for it."]}}